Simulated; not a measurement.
{"formula": "Ca4Zn3Ge", "space_group": "R-3m", "property": "electric field gradients and quadrupole couplings", "method": {"name": "r²SCAN", "program": "dft", "known_error": "In our tests on 74 crystals, 83 quadrupole couplings of various elements lay typically 10% from the measured ones, and within 25% four times in five, though small ones can be far off."}, "notes": ["The gradients are for atoms at rest. Vzz is the tensor's principal value of largest size. A coupling is the size of eQVzz/h, for the isotope's tabulated quadrupole moment Q (Stone, IAEA, INDC(NDS)-0833, 2021). A site's number counts its element's sites in the structure's order."], "caution": "Some of these results are doubtful; see the notes after them.", "structure": {"cell": {"a": 5.131, "c": 25.344}, "sites": [["Ca", "6c", 0, 0, 0.1272], ["Ca", "6c", 0, 0, 0.3776], ["Zn", "3a", 0, 0, 0], ["Zn", "6c", 0, 0, 0.2564], ["Ge", "3b", 0, 0, 0.5]], "relaxed_in": "r²SCAN", "starting_structure": "a calculated one from the Alexandria database"}, "values": {"sites": {"Ca1": {"Vzz_1e21_V_per_m2": 0.24, "asymmetry": 0.0, "isotope": "43Ca", "quadrupole_coupling_size_MHz": 0.233, "highest_NQR_line_MHz": 0.05}, "Ca2": {"Vzz_1e21_V_per_m2": -0.31, "asymmetry": 0.0, "isotope": "43Ca", "quadrupole_coupling_size_MHz": 0.301, "highest_NQR_line_MHz": 0.065}, "Zn1": {"Vzz_1e21_V_per_m2": -1.17, "asymmetry": 0.0, "Vzz_axis": "along c (towards a neighbouring Ca)", "isotope": "67Zn", "quadrupole_coupling_size_MHz": 3.47, "highest_NQR_line_MHz": 1.04}, "Zn2": {"Vzz_1e21_V_per_m2": 0.71, "asymmetry": 0.0, "Vzz_axis": "along c (towards a neighbouring Ca)", "isotope": "67Zn", "quadrupole_coupling_size_MHz": 2.1, "highest_NQR_line_MHz": 0.629}, "Ge": {"Vzz_1e21_V_per_m2": null}}}, "ground_state": {"method": "r²SCAN", "program": "dft", "energy_above_hull_meV_per_atom": 99, "magnetic_order": "none"}, "notes_on_the_results": {"notes": ["In 10²¹ V/m², Vzz comes out as −0.18 (asymmetry 0.00) at Ge. That isn't given as a value, since it changes much with the k-points.", "At Ca1 and Ca2, a coarser mesh of k-points may change the gradient by up to a quarter, or by 0.04 × 10²¹ V/m² where it is small."]}, "run_times": {"this_property": ["r²SCAN single point with electric field gradients, 2 runs (8 atoms): 8 s (1,323 k-points) and 12 s (2,048 k-points) on 16 vCPUs."]}}